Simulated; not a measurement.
{"formula": "Cs2SrAs2O7", "space_group": "C2/c", "property": "spin–orbit splittings at the band edges", "method": {"name": "r²SCAN with spin–orbit coupling", "program": "dft", "known_error": "In our tests on 11 semiconductors with no atom heavier than tellurium, r²SCAN's split-off energies were typically 5% under the measured ones (in Carrier and Wei, arXiv:cond-mat/0403409), while its gaps are usually too narrow, and its spin splittings have had only one test against measurement (Sakano et al., arXiv:1205.3005)."}, "notes": ["The bands, and so the gap, were made self-consistent with spin–orbit coupling, with no atom moved.", "The crystal has an inversion, which with time reversal keeps every level twofold, so no band's spins are split.", "The remaining notes are on the crystal's structure and ground state.", "The gap in r²SCAN is typically 20 to 30% too narrow, by our tests."], "structure": {"cell": {"a": 10.864, "b": 6.21, "c": 13.988, "beta": 106.67}, "sites": [["Cs", "8f", 0.1481, 0.2186, 0.6696], ["Sr", "4c", 0.25, 0.25, 0], ["As", "8f", 0.0332, 0.2751, 0.3707], ["O", "4e", 0, 0.1539, 0.25], ["O", "8f", 0.1084, 0.4913, 0.8675], ["O", "8f", 0.1122, 0.3057, 0.1125], ["O", "8f", 0.1226, 0.0828, 0.4401]], "relaxed_in": "r²SCAN", "starting_structure": "a guess, made by putting other elements into another crystal's structure, and relaxing or resizing it with learned potentials"}, "values": {"r²SCAN_gap_without_the_coupling_eV": 4.65, "r²SCAN_gap_with_the_coupling_eV": 4.65, "valence_top_at": "Γ", "conduction_bottom_at": "Γ", "valence_spin_splitting_meV": 0, "valence_spin_splitting_coefficient_α_eV_Å": 0, "conduction_spin_splitting_meV": 0, "conduction_spin_splitting_coefficient_α_eV_Å": 0}, "ground_state": {"method": "r²SCAN", "program": "dft", "energy_above_hull_meV_per_atom": 0, "magnetic_order": "none"}, "notes_on_the_results": {"notes": ["Without the coupling, neither edge is a threefold level that lies clear of the other bands, so no split-off energy is given."]}, "run_times": {"this_property": ["r²SCAN+SOC single point with band energies (24 atoms, 24 k-points, with a search for the band edges over many further k-points): 37 s on 16 vCPUs (Intel Xeon)."]}}